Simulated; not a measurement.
{"formula": "CaPtGe2", "space_group": "Cmcm", "property": "Seebeck coefficient against doping and temperature", "of": {"carriers": "electrons"}, "method": {"name": "Boltzmann equation at a constant relaxation time, on r²SCAN's bands with spin–orbit coupling", "program": "The DFT code and BoltzTraP2 26.3.1", "known_error": "In our tests on six undoped semimetals at 300 K, it had the wrong sign in four, and missed the measured coefficients by 9 to 177 μV/K. In later tests with the DFT code on ScAs and WSi₂, whose bands overlap by over 1 eV, it had the right signs, and missed their small coefficients by up to 7 μV/K. Our only test on a doped crystal whose bands overlap by over 0.1 eV in r²SCAN was Cu₃SbSe₄, which is really a semiconductor, and there it missed measured coefficients by up to 340 μV/K."}, "notes": ["Each mass is that of one parabolic band with as many electrons and the same conductivity or Seebeck coefficient. Those are of the electrons alone, and count the undoped crystal's own among them. The Seebeck mass is null where no such band was found.", "The values without an axis are for grains of all orientations side by side.", "While one sign of carrier conducts, the coefficient depends on how the relaxation time changes with energy, and not on its length. The second set of values has scattering in proportion to the density of states, which in doped crystals missed measurements by more, nearly always falling short, and sometimes had the wrong sign. Among undoped semimetals it had the measured sign in CoSi, NbP, NbAs, TaAs and ScAs, but on r²SCAN's bands not in Fe₂VAl.", "Doping only moves the Fermi level in the static crystal's bands, which is crude at 10²¹ per cm³. Phonon drag and polarons are left out, and whether the crystal can be so doped or so heated isn't calculated."], "caution": "Some of these results are doubtful; see the notes after them.", "values": {"seebeck_coefficient_microvolt_per_K": null}, "structure": {"cell": {"a": 4.446, "b": 15.975, "c": 8.866}, "sites": [["Ca", "4a", 0, 0, 0], ["Ca", "4c", 0, 0.2012, 0.25], ["Pt", "8f", 0, 0.3511, 0.4993], ["Ge", "4c", 0, 0.4211, 0.25], ["Ge", "4c", 0, 0.5738, 0.25], ["Ge", "8f", 0, 0.1967, 0.6017]], "relaxed_in": "r²SCAN", "starting_structure": "a calculated one from the Open Quantum Materials Database"}, "ground_state": {"method": "r²SCAN", "program": "dft", "energy_above_hull_meV_per_atom": 0, "magnetic_order": "none"}, "notes_on_the_results": {"notes": ["The interpolation misses further points by about 12 meV, which is more than our check allows. So the figures are only a guide, and aren't counted as this crystal's values.", "The undoped crystal's own electrons and holes change the coefficient by 10 μV/K or more up to 10²¹ per cm³ at 300 K, up to 10²¹ at 600 K and up to 10²¹ at 900 K, and the second set's often at heavier doping and lower temperature too. Those values, of which some even have their sign reversed, hang on the overlap, and on giving electrons and holes the same relaxation time.", "The bands have an overlap of 1.85 eV, against an overlap of 1.91 eV without spin–orbit coupling. A narrow gap or an overlap can change much with the method, and these results with it.", "Within 0.3 eV of their bottom, the conduction bands have minima at a point near k = (0.43, 1, 0.17) (4 valleys). Here k is in the reciprocal axes of the conventional cell. Valleys with a barrier of under 15 meV between them count as one.", "BoltzTraP2 interpolated the bands from 727 k-points that symmetry leaves distinct, and misses further points in and around the overlap by about 12 meV.", "If the real crystal has a gap, even HSE06 may leave it too narrow or closed, since the structure was relaxed without one, which can move the bonds that set it.", "The undoped values hang on the overlap, and the coefficient above all on the assumption that electrons and holes have the same relaxation time.", "The highest power factor is sought among the dopings of 10¹⁷ to 10²¹ per cm³ that give the coefficient the carriers' own sign, and leave the Fermi level within 0.5 eV of the overlap. At 600 and 900 K it is still rising at one of those limits. At 300 K there is no such doping. At 600 and 900 K its coefficient is under 100 μV/K in size, so the carriers' own conduction of heat would leave a poor thermoelectric."]}, "run_times": {"this_property": ["r²SCAN+SOC single point with band energies, 7 runs (16 atoms, 162 k-points): from 57 s (bands at 34 k-points) to 2.6 min (bands at 132 k-points) on 16 vCPUs (AMD EPYC), summing to 13 min.", "BoltzTraP2, band interpolation and Boltzmann transport (16 atoms, 18 bands, 727 irreducible k-points): 17 s on 4 vCPUs (AMD EPYC).", "BoltzTraP2, band interpolation and search for valleys (16 atoms, 18 bands, 727 irreducible k-points): 12 s on 4 vCPUs (AMD EPYC).", "Together these used 3.6 vCPU-hours."]}}